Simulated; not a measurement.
{"series": "Guests put into the same voids of amorphous Ti₃₅Al₁₅N₅₀, in which only the guest changes", "guest": "Au", "host": "amorphous Ti₃₅Al₁₅N₅₀", "what": "One extra Au atom, put in turn into each cell's roomiest void and the roomiest that lies 4.5 Å or more from that, and the lowest way that was found out of the place in which it comes to rest. That can be the site of a host atom, which it has pushed away. These are single hops, often uphill or with neighbours moving too, and not a path across the film.", "method": "Plane-wave PAW DFT in our DFT code, in neutral cells at the host's own lattice, with a Gaussian smearing of 0.1 eV and no vibrational terms. r²SCAN relaxed the atoms to about 0.025 eV/Å, and ran climbing-image elastic bands to 0.06, at the one k-point (¼, ¼, ¼) and without the program's default test that a top has only one unstable direction. Its energies are single points with a search for lower electronic states, on a shifted 2×2×2 mesh, with a smooth cutoff centred on 510 eV, and are extrapolated to no smearing. PBEsol and RPBE have the same structures, scaled to the host's volume in that functional, with no relaxation or search of their own, so a very low barrier can come out negative. They start from r²SCAN's state, or for a foreign guest from V to Ni afresh, with a moment on it.", "search": "The learned potential PET-MAD-S 1.6 let the guest fall, up to six times, to any lower state that it found within 2 Å or behind a barrier under 0.3 eV. It then pulled it in up to 16 directions until it rested in a well 2 Å or more away, and relaxed up to six of those paths. r²SCAN ran up to four of the lowest. From r²SCAN's start, another learned potential then made bands to up to 32 points around the guest, and r²SCAN ran up to three of the lowest. Where r²SCAN met a lower start, both searches proposed again from there, for up to six rounds in all. r²SCAN's lowest band from the last start that moves the guest 1.8 Å or more is given, with any that ends in a well preferred. In 2 of the voids a like guest's result pointed to a much lower path or site, so its path, or its whole structure with this guest in its place, was tried too, with more rounds from any lower start. ", "definitions": "The solution energy is the cell's with the guest, less the host's and that of an atom of the guest's element. Where the host relaxed to a lower state once the guest was taken out, that state is the reference (host_settled_by_eV). The barrier is the path's top over its start, and the top over the element is the sum of those two. Any settling of the glass along the path counts in its top and end. Where the guest's resting place includes the chief moves of a still lower state, which the same cell reached once a guest was taken out in another run, that one is the reference (host_settled_in_another_run_by_eV). An element's reference is its crystal, relaxed in each functional: face-centred cubic Au. A rate is (kT/h) exp(−barrier/kT), with that prefactor assumed, for a guest that is already at the start. It ignores the hop back, and so is no rate of diffusion. Neighbours lie within 0.45 Å of the sum of the two covalent radii. Charges and volumes are Bader's, and are null where the program warned of unstable basins at or beside the guest, and for Be, whose charges proved erratic. Moments are Hirshfeld's, and in a host that is otherwise no magnet a small one on the cell alone may be an artefact. atoms_near lists those within 3.6 Å of the guest, by their x, y and z from it in Å. band is at the one k-point, and gives each image's distance of the guest from its start in Å, and its energy in eV. Of the other bands, an unfinished one was usually stopped as too high, so its top is no saddle, and one to no well ends under 0.05 eV below its top. band's_warnings are the program's own codes. estimated_change_at_a_relaxed_volume_eV comes from the pressures and the bulk modulus, and isn't included in any value.", "lab_check": "This missed its check. It rests on three loose measurements of Cu's activation energy, with a mark of 25% on average. The last probably includes the energy of solution, and our mean top over the element is 58% under it. We found no value that we could use for amorphous Ta–N, Ta–Si–N, Ti–Si–N, W–N or a carbide. In 32 scored cases in metallic glasses the same barrier was on average 53% off, and too low in all. So these single hops' barriers and rates shouldn't be taken for those of long-range diffusion. No solution energy was checked.", "known_errors": "Sites differ, so in nitrides and carbides a case's mean solution energy has a standard error of about 0.24 eV (34% of its typical size), and its mean barrier one of 0.23 eV (18%). In other hosts those are 0.16 eV (26%) and 0.18 eV (16%). A missed path leaves a barrier too high, and a missed site leaves a solution energy too high and usually its barrier too low. A settling of the glass that no run exposed counts as binding, and leaves a solution energy too low. The later rounds of the search lowered the first round's top by over 0.1 eV in 161 of 791 voids. In 5% of hops the motion across the top is chiefly the host's, so the barrier of the guest's own step may differ. In 15 cases, a search twice as hard from another seed moved 90 solution energies by a mean of 0.24 eV (31% of their mean size): 22 down and 14 up by over 0.1 eV, and at worst by 2.0. It moved 88 barriers by a mean of 0.29 eV (22% of their mean size): 22 down and 24 up by over 0.1 eV, and at worst by 2.5. It moved those 15 cases' mean barriers by a mean of 0.16 eV (12% of their mean size). Going from the one k-point to the mesh moved 1309 barriers of voids and vacancies by a mean of 0.05 eV (5% of their mean size), and a 3×3×3 mesh then moved 16 voids' barriers by a mean of 0.02 eV (1% of their mean size). VASP's r²SCAN, on the same structures, differed from 23 barriers by a mean of 0.005 eV (0.5% of their mean size). The test of a top's order left 13 voids' barriers unchanged, 12 of them in metallic glasses. Three more, in trial cells of nitrides, gave no comparison, as the repeat found a lower start. No larger cell was tried.", "the_host": {"cells": "3 periodic cells with no surface, chosen from four or five for a low energy and no strong Bragg peak, though so small a cell can be partly ordered or demixed. Learned potentials quenched them from the melt (NEP89, under 1 GPa, at about 400 K/ps; PET-MAD-S 1.6 at about 200 K/ps), with springs to keep hot anions from pairing. The learned PET-MAD-S 1.6 annealed each briefly and kept whichever of 430 or more local disturbances, swaps of unlike atoms among them, lowered it, and r²SCAN relaxed it to about zero stress. Such a glass can still settle further, and a deposited film can be more porous, less pure or crystalline.", "atoms_in_a_cell": {"Al": 18, "N": 60, "Ti": 42}, "in_r²SCAN_without_spin": {"density_g_cm3": 4.16, "one_cell's_rough_bulk_modulus_GPa": 170, "states_at_the_Fermi_level_per_eV_and_atom": 0.29, "mean_Bader_charges_e": {"Al": 2.34, "N": -1.94, "Ti": 1.77}}}, "over_the_voids": {"solution_energy_eV": {"count": 6, "mean": {"r²SCAN": 0.97, "PBEsol": 0.76, "RPBE": 1.01}, "r²SCAN's_range": [-0.31, 1.98], "r²SCAN's_standard_error": 0.37, "methods'_agreement_beyond_0.05_eV": {"on_each_member's_sign": {"agree": 5, "disagree": 1}, "on_each_pair's_order": {"agree": 13, "disagree": 1, "too_close_to_tell": 1}}}, "barrier_eV": {"count": 6, "mean": {"r²SCAN": 2.41, "PBEsol": 2.27, "RPBE": 2.16}, "r²SCAN's_range": [0.32], "r²SCAN's_standard_error": 0.68, "methods'_agreement_beyond_0.05_eV": {"on_each_member's_sign": {"agree": 6, "disagree": 0}, "on_each_pair's_order": {"agree": 15, "disagree": 0}}}, "top_over_the_element_eV": {"count": 6, "mean": {"r²SCAN": 3.38, "PBEsol": 3.03, "RPBE": 3.18}, "r²SCAN's_standard_error": 0.75, "methods'_agreement_beyond_0.05_eV": {"on_each_member's_sign": {"agree": 6, "disagree": 0}, "on_each_pair's_order": {"agree": 14, "disagree": 1}}}}, "voids": [{"cell": 1, "solution_energy_eV": {"PBEsol": 0.71, "RPBE": 1.5}, "barrier_eV": {"r²SCAN": 0.32, "PBEsol": 0.64, "RPBE": 0.23}, "top_over_the_element_eV": {"PBEsol": 1.35, "RPBE": 1.73}, "end_over_start_eV": {"r²SCAN": -0.07, "PBEsol": 0.33, "RPBE": -0.1}, "log10_of_the_hop's_rate_per_s": {"100 °C": {"r²SCAN": 8.6, "PBEsol": 4.3, "RPBE": 9.7, "spread": 5.4}, "400 °C": {"r²SCAN": 10.8, "PBEsol": 8.4, "RPBE": 11.4, "spread": 3.0}}, "host_settled_in_another_run_by_eV": {"r²SCAN": 0.12}, "in_r²SCAN": {"start's_distance_from_the_void_Å": 1.5, "at_the_start": {"neighbours": {"Al": {"count": 1, "shortest_Å": 2.42, "mean_Å": 2.42}, "N": {"count": 1, "shortest_Å": 2.35, "mean_Å": 2.35}, "Ti": {"count": 5, "shortest_Å": 2.56, "mean_Å": 2.87}}, "charge_e": -0.86, "volume_Å³": 25.2, "moment_μB": 0.0, "cell's_moment_μB": 0.2}, "host_atoms_displaced_over_1_Å_at_the_start": {"Al": 1, "N": 1, "Ti": 2}, "rise_in_the_cell's_pressure_on_insertion_GPa": 0.7, "estimated_change_at_a_relaxed_volume_eV": {"solution_energy": -0.01, "barrier": -0.06}, "at_the_top": {"neighbours": {"Al": {"count": 1, "shortest_Å": 2.35, "mean_Å": 2.35}, "N": {"count": 1, "shortest_Å": 2.24, "mean_Å": 2.24}, "Ti": {"count": 3, "shortest_Å": 2.61, "mean_Å": 2.73}}, "charge_e": -0.86, "volume_Å³": 26.5, "moment_μB": 0.0, "cell's_moment_μB": 0.4}, "moving_most_across_the_top": "N, 3.4 Å from the guest", "at_the_end": {"neighbours": {"Al": {"count": 3, "shortest_Å": 2.33, "mean_Å": 2.65}, "N": {"count": 3, "shortest_Å": 2.27, "mean_Å": 2.41}, "Ti": {"count": 5, "shortest_Å": 2.58, "mean_Å": 3.09}}, "charge_e": -0.91, "volume_Å³": 24.8, "moment_μB": 0.0}, "jump_Å": 2.02, "neighbours_left_behind": 4, "other_atoms_that_moved_over_1_Å": ["N 1.6"], "band": [[0.0, 0.0], [0.1, 0.09], [0.2, 0.18], [0.5, 0.23], [0.6, 0.33], [0.9, 0.25], [1.5, 0.18], [2.0, -0.01]], "other_bands'_tops_eV": ["1.54 (unfinished)", "1.85 (unfinished)", "2.44 (unfinished)"], "moved_with_spin": false, "rise_in_the_cell's_pressure_from_start_to_top_GPa": 0.97}}, {"cell": 1, "solution_energy_eV": {"r²SCAN": 1.05, "PBEsol": 0.85, "RPBE": 1.1}, "barrier_eV": {"r²SCAN": 1.48, "PBEsol": 1.35, "RPBE": 1.3}, "top_over_the_element_eV": {"r²SCAN": 2.53, "PBEsol": 2.2, "RPBE": 2.4}, "end_over_start_eV": {"r²SCAN": 0.75, "PBEsol": 0.81, "RPBE": 0.66}, "log10_of_the_hop's_rate_per_s": {"100 °C": {"r²SCAN": -7.1, "PBEsol": -5.4, "RPBE": -4.7, "spread": 2.4}, "400 °C": {"r²SCAN": 2.1, "PBEsol": 3.0, "RPBE": 3.4, "spread": 1.3}}, "in_r²SCAN": {"start's_distance_from_the_void_Å": 0.4, "at_the_start": {"neighbours": {"Al": {"count": 5, "shortest_Å": 2.37, "mean_Å": 2.72}, "N": {"count": 1, "shortest_Å": 2.22, "mean_Å": 2.22}, "Ti": {"count": 1, "shortest_Å": 2.74, "mean_Å": 2.74}}, "charge_e": -1.25, "volume_Å³": 27.0, "moment_μB": 0.0, "cell's_moment_μB": 0.9}, "host_atoms_displaced_over_1_Å_at_the_start": {"N": 1}, "rise_in_the_cell's_pressure_on_insertion_GPa": 1.38, "estimated_change_at_a_relaxed_volume_eV": {"solution_energy": -0.08, "barrier": -0.04}, "at_the_top": {"neighbours": {"Al": {"count": 1, "shortest_Å": 2.43, "mean_Å": 2.43}, "Ti": {"count": 5, "shortest_Å": 2.47, "mean_Å": 2.91}}, "charge_e": -1.05, "volume_Å³": 25.3, "moment_μB": 0.0}, "moving_most_across_the_top": "the guest", "at_the_end": {"neighbours": {"Al": {"count": 2, "shortest_Å": 2.53, "mean_Å": 2.57}, "Ti": {"count": 5, "shortest_Å": 2.57, "mean_Å": 2.67}}, "charge_e": -1.42, "volume_Å³": 25.7, "moment_μB": 0.0}, "jump_Å": 3.06, "neighbours_left_behind": 5, "other_atoms_that_moved_over_1_Å": [], "band": [[0.0, 0.0], [0.5, 0.16], [0.9, 0.35], [1.4, 0.9], [2.0, 1.55], [2.5, 1.22], [2.9, 0.91], [3.1, 0.87]], "other_bands'_tops_eV": ["1.55", "2.07 (unfinished)", "4.53 (unfinished)", "4.99 (unfinished)"], "moved_with_spin": false, "rise_in_the_cell's_pressure_from_start_to_top_GPa": 0.4}}, {"cell": 2, "doubts": ["Some of these results are doubtful; see the notes after them."], "solution_energy_eV": {"r²SCAN": 1.98, "PBEsol": 2.0, "RPBE": 1.98}, "barrier_eV": {"r²SCAN": 1.89, "PBEsol": 1.73, "RPBE": 1.77}, "top_over_the_element_eV": {"r²SCAN": 3.88, "PBEsol": 3.72, "RPBE": 3.75}, "end_over_start_eV": {"r²SCAN": 0.6, "PBEsol": 0.4, "RPBE": 0.58}, "log10_of_the_hop's_rate_per_s": {"100 °C": {"r²SCAN": -12.7, "PBEsol": -10.4, "RPBE": -11.0, "spread": 2.3}, "400 °C": {"r²SCAN": -1.0, "PBEsol": 0.2, "RPBE": -0.1, "spread": 1.2}}, "in_r²SCAN": {"start's_distance_from_the_void_Å": 1.5, "at_the_start": {"neighbours": {"Al": {"count": 1, "shortest_Å": 2.41, "mean_Å": 2.41}, "Ti": {"count": 6, "shortest_Å": 2.62, "mean_Å": 2.9}}, "charge_e": -1.65, "volume_Å³": 30.4, "moment_μB": 0.0, "cell's_moment_μB": 0.3, "atoms_near": "Al -0.70 0.49 2.26; Ti 0.37 -2.46 -0.83; Ti 2.18 1.34 -0.59; Ti -1.62 -0.93 -2.03; Ti 1.30 -0.32 -2.55; N 2.82 -0.47 -1.03; N -2.89 0.34 -1.08; Ti 0.17 2.83 1.30; N -1.56 2.77 0.20; Ti 2.37 0.94 2.26; N -2.45 -0.10 2.39; N -0.51 -0.09 -3.39; N 1.73 1.67 -2.47; N 2.66 -1.24 1.98; N 0.75 0.41 3.49"}, "host_atoms_displaced_over_1_Å_at_the_start": {"Al": 1, "N": 2}, "rise_in_the_cell's_pressure_on_insertion_GPa": 2.61, "estimated_change_at_a_relaxed_volume_eV": {"solution_energy": -0.17, "barrier": 0.01}, "at_the_top": {"neighbours": {"Al": {"count": 3, "shortest_Å": 2.42, "mean_Å": 2.79}, "N": {"count": 1, "shortest_Å": 2.52, "mean_Å": 2.52}, "Ti": {"count": 3, "shortest_Å": 2.55, "mean_Å": 2.67}}, "charge_e": -0.91, "volume_Å³": 25.7, "moment_μB": 0.0, "cell's_moment_μB": 0.2, "atoms_near": "Al 0.57 2.14 0.99; N -1.10 1.51 1.69; Ti 1.75 -1.12 -1.48; N 0.86 -0.81 2.36; Ti -0.39 0.41 -2.59; Ti -2.73 0.38 -0.59; N -2.24 -1.58 -1.06; Al 0.81 -2.40 1.51; N -1.75 1.73 -1.74; Al -0.71 -0.03 2.92; N 2.04 -2.28 0.14; N 0.31 -1.51 -2.78; Al 2.33 0.25 2.48; Ti -0.85 -3.08 -1.47"}, "moving_most_across_the_top": "N, 3.7 Å from the guest", "at_the_end": {"neighbours": {"Al": {"count": 3, "shortest_Å": 2.52, "mean_Å": 2.72}, "N": {"count": 1, "shortest_Å": 2.48, "mean_Å": 2.48}, "Ti": {"count": 4, "shortest_Å": 2.66, "mean_Å": 2.78}}, "charge_e": -0.81, "volume_Å³": 22.7, "moment_μB": 0.0}, "jump_Å": 2.63, "neighbours_left_behind": 4, "other_atoms_that_moved_over_1_Å": ["N 2.5", "Al 1.7"], "band": [[0.0, 0.0], [0.2, 0.13], [0.9, 1.22], [1.6, 1.38], [1.8, 1.52], [2.0, 1.86], [2.1, 1.6], [2.3, 1.5], [2.4, 1.23], [2.5, 0.72], [2.6, 0.54]], "other_bands'_tops_eV": ["2.29 (unfinished)"], "proposed_paths_that_gave_no_band": 1, "moved_with_spin": false, "rise_in_the_cell's_pressure_from_start_to_top_GPa": -0.07}, "notes_on_the_results": {"doubts": ["The motion across the top is chiefly that of other atoms, so the barrier of the hopping atom's own step may differ."]}}, {"cell": 2, "took_the_site_of_a_host_atom": "N", "solution_energy_eV": {"PBEsol": 1.49, "RPBE": 1.51}, "barrier_eV": {"PBEsol": 4.59, "RPBE": 4.68}, "top_over_the_element_eV": {"PBEsol": 6.08, "RPBE": 6.2}, "end_over_start_eV": {"PBEsol": 4.56, "RPBE": 4.68}, "log10_of_the_hop's_rate_per_s": {"100 °C": {"r²SCAN": -58.1, "PBEsol": -49.1, "RPBE": -50.3, "spread": 9.0}, "400 °C": {"r²SCAN": -26.2, "PBEsol": -21.2, "RPBE": -21.9, "spread": 5.0}}, "host_settled_in_another_run_by_eV": {"r²SCAN": 0.29}, "in_r²SCAN": {"start's_distance_from_the_void_Å": 2.6, "at_the_start": {"neighbours": {"Al": {"count": 3, "shortest_Å": 2.41, "mean_Å": 2.49}, "Ti": {"count": 4, "shortest_Å": 2.64, "mean_Å": 2.89}}, "charge_e": -2.59, "volume_Å³": 33.6, "moment_μB": 0.0, "cell's_moment_μB": 0.4, "atoms_near": "Al 2.35 0.54 0.03; Al -0.95 2.13 -0.67; Ti 1.28 -2.18 0.75; Al -0.26 1.40 2.23; N -2.38 -0.91 -0.92; Ti -0.98 -2.16 -1.73; Ti -2.05 -1.98 0.77; Ti -0.31 0.57 -2.98; Al 1.84 -1.38 -2.05; N -0.43 -3.15 0.09; N -2.56 2.00 0.37; N 2.93 -0.83 1.30; N 2.99 0.10 -1.74; N 0.23 -1.46 -3.20; N 2.65 2.31 0.41"}, "host_atoms_displaced_over_1_Å_at_the_start": {"Al": 1, "N": 3, "Ti": 3}, "rise_in_the_cell's_pressure_on_insertion_GPa": 2.75, "estimated_change_at_a_relaxed_volume_eV": {"solution_energy": -0.23, "barrier": -0.06}, "at_the_top": {"neighbours": {"Al": {"count": 4, "shortest_Å": 2.42, "mean_Å": 2.68}, "N": {"count": 2, "shortest_Å": 2.02, "mean_Å": 2.06}, "Ti": {"count": 3, "shortest_Å": 2.78, "mean_Å": 3.13}}, "charge_e": null, "moment_μB": 0.0}, "moving_most_across_the_top": "the guest", "at_the_end": {"neighbours": {"Al": {"count": 3, "shortest_Å": 2.47, "mean_Å": 2.69}, "N": {"count": 1, "shortest_Å": 2.36, "mean_Å": 2.36}, "Ti": {"count": 3, "shortest_Å": 2.49, "mean_Å": 2.63}}, "charge_e": null, "moment_μB": 0.0, "cell's_moment_μB": 0.8}, "jump_Å": 3.7, "neighbours_left_behind": 6, "other_atoms_that_moved_over_1_Å": ["Al 1.5", "N 1.0"], "band": [[0.0, 0.0], [0.1, 0.75], [0.2, 0.71], [0.2, 0.58], [0.5, 0.83], [1.4, 2.72], [2.1, 3.85], [2.9, 5.3], [3.6, 5.15], [3.7, 5.07], [3.7, 5.15]], "band's_warnings": ["neb_end_point"], "other_bands'_tops_eV": ["6.37 (unfinished)"], "moved_with_spin": false, "rise_in_the_cell's_pressure_from_start_to_top_GPa": 0.38}}, {"cell": 3, "solution_energy_eV": {"r²SCAN": -0.31, "PBEsol": -0.36, "RPBE": -0.26}, "barrier_eV": {"r²SCAN": 3.09, "PBEsol": 2.86, "RPBE": 2.83}, "top_over_the_element_eV": {"r²SCAN": 2.79, "PBEsol": 2.5, "RPBE": 2.57}, "end_over_start_eV": {"r²SCAN": 2.9, "PBEsol": 2.78, "RPBE": 2.65}, "log10_of_the_hop's_rate_per_s": {"100 °C": {"r²SCAN": -28.9, "PBEsol": -25.7, "RPBE": -25.4, "spread": 3.5}, "400 °C": {"r²SCAN": -10.0, "PBEsol": -8.2, "RPBE": -8.1, "spread": 1.9}}, "in_r²SCAN": {"start's_distance_from_the_void_Å": 1.8, "at_the_start": {"neighbours": {"Al": {"count": 1, "shortest_Å": 2.46, "mean_Å": 2.46}, "Ti": {"count": 6, "shortest_Å": 2.61, "mean_Å": 2.88}}, "charge_e": -1.55, "volume_Å³": 28.8, "moment_μB": 0.0, "cell's_moment_μB": 0.7, "atoms_near": "Al 0.79 1.60 -1.70; Ti -0.73 1.71 1.83; Ti -2.73 -0.49 0.14; Ti 2.38 0.25 1.45; Ti 0.12 -0.78 2.77; Ti -1.98 1.93 -1.08; N -1.95 -2.29 -0.35; N 1.68 -1.69 1.98; N 1.28 -2.29 -1.71; N -2.58 1.52 1.03; N -2.69 0.03 -1.72; Ti 2.18 -2.38 0.27; N 1.14 1.00 2.90; N 3.22 -0.58 -0.29; Al 2.53 -0.92 -1.99; N -0.61 1.62 -2.94; Ti -0.40 -3.31 -0.86; N 2.10 0.71 -2.75; N -1.54 0.17 3.17"}, "host_atoms_displaced_over_1_Å_at_the_start": {"N": 2}, "rise_in_the_cell's_pressure_on_insertion_GPa": 1.98, "estimated_change_at_a_relaxed_volume_eV": {"solution_energy": -0.1, "barrier": -0.03}, "at_the_top": {"neighbours": {"Al": {"count": 1, "shortest_Å": 2.87, "mean_Å": 2.87}, "N": {"count": 2, "shortest_Å": 2.17, "mean_Å": 2.32}, "Ti": {"count": 6, "shortest_Å": 2.53, "mean_Å": 2.74}}, "charge_e": -0.87, "volume_Å³": 23.1, "moment_μB": 0.0, "cell's_moment_μB": 1.1}, "moving_most_across_the_top": "Ti, 2.8 Å from the guest", "at_the_end": {"neighbours": {"Al": {"count": 1, "shortest_Å": 2.85, "mean_Å": 2.85}, "N": {"count": 1, "shortest_Å": 2.18, "mean_Å": 2.18}, "Ti": {"count": 6, "shortest_Å": 2.52, "mean_Å": 2.7}}, "charge_e": -1.08, "volume_Å³": 23.6, "moment_μB": 0.0, "cell's_moment_μB": 0.5}, "jump_Å": 3.43, "neighbours_left_behind": 5, "other_atoms_that_moved_over_1_Å": ["N 2.8", "Ti 1.7", "N 1.3"], "band": [[0.0, 0.0], [0.2, 1.59], [0.3, 1.16], [1.1, 1.27], [1.1, 1.08], [1.5, 1.7], [1.3, 1.76], [2.1, 2.14], [2.7, 2.47], [3.5, 3.0], [3.4, 2.83]], "other_bands'_tops_eV": ["3.71", "4.38 (unfinished)", "4.38 (unfinished)", "6.04 (unfinished)"], "moved_with_spin": false, "rise_in_the_cell's_pressure_from_start_to_top_GPa": 0.28}}, {"cell": 3, "took_the_site_of_a_host_atom": "Ti", "doubts": ["Some of these results are doubtful; see the notes after them."], "solution_energy_eV": {"r²SCAN": 0.07, "PBEsol": -0.14, "RPBE": 0.24}, "barrier_eV": {"r²SCAN": 2.41, "PBEsol": 2.45, "RPBE": 2.17}, "top_over_the_element_eV": {"r²SCAN": 2.47, "PBEsol": 2.31, "RPBE": 2.41}, "end_over_start_eV": {"r²SCAN": 0.95, "PBEsol": 1.09, "RPBE": 0.87}, "log10_of_the_hop's_rate_per_s": {"100 °C": {"r²SCAN": -19.6, "PBEsol": -20.2, "RPBE": -16.4, "spread": 3.8}, "400 °C": {"r²SCAN": -4.9, "PBEsol": -5.2, "RPBE": -3.1, "spread": 2.1}}, "host_settled_by_eV": {"r²SCAN": 1.53}, "in_r²SCAN": {"start's_distance_from_the_void_Å": 4.3, "at_the_start": {"neighbours": {"Al": {"count": 3, "shortest_Å": 2.61, "mean_Å": 2.76}, "Ti": {"count": 5, "shortest_Å": 2.5, "mean_Å": 2.96}}, "charge_e": -1.22, "volume_Å³": 26.0, "moment_μB": 0.0, "cell's_moment_μB": 0.9}, "host_atoms_displaced_over_1_Å_at_the_start": {"Al": 1, "N": 1, "Ti": 3}, "rise_in_the_cell's_pressure_on_insertion_GPa": 0.69, "estimated_change_at_a_relaxed_volume_eV": {"solution_energy": 0.02, "barrier": -0.02}, "at_the_top": {"neighbours": {"Al": {"count": 1, "shortest_Å": 2.51, "mean_Å": 2.51}, "N": {"count": 1, "shortest_Å": 2.4, "mean_Å": 2.4}, "Ti": {"count": 4, "shortest_Å": 2.45, "mean_Å": 2.77}}, "charge_e": -0.71, "volume_Å³": 26.4, "moment_μB": 0.0, "cell's_moment_μB": 0.3}, "moving_most_across_the_top": "the guest", "at_the_end": {"neighbours": {"Al": {"count": 2, "shortest_Å": 2.71, "mean_Å": 2.84}, "N": {"count": 1, "shortest_Å": 2.18, "mean_Å": 2.18}, "Ti": {"count": 6, "shortest_Å": 2.6, "mean_Å": 2.87}}, "charge_e": -0.77, "volume_Å³": 23.6, "moment_μB": 0.0, "cell's_moment_μB": 0.2}, "jump_Å": 3.22, "neighbours_left_behind": 5, "other_atoms_that_moved_over_1_Å": ["N 2.2"], "band": [[0.0, 0.0], [0.1, -0.02], [0.1, 0.49], [0.1, 0.93], [0.1, 1.02], [0.2, 1.02], [0.5, 1.17], [0.9, 1.7], [1.7, 2.39], [2.6, 1.52], [3.2, 0.99]], "other_bands'_tops_eV": ["2.40", "2.40", "2.40", "2.82 (unfinished)", "3.06 (unfinished)", "4.03 (unfinished)"], "moved_with_spin": false, "rise_in_the_cell's_pressure_from_start_to_top_GPa": 1.1}, "notes_on_the_results": {"doubts": ["The host settled by 1.5 eV around this guest, so its cell is no longer quite the one that other guests met."]}}], "run_times": ["a search for paths on the learned potential PET-MAD-S 1.6 (121 atoms): 7,571 s on 16 vCPUs (AMD EPYC).", "r²SCAN relaxations and elastic bands in our DFT code, for a guest in a void, 17 runs (121 atoms): 26 to 80 s each on one H100.", "searches for saddles and their ends with a learned potential, and not DFT, 8 runs (121 atoms): 30 to 117 s each on one shared H100.", "searches for lower electronic states, and single points in r²SCAN, PBEsol and RPBE, in our DFT code, 8 runs (120 to 121 atoms): 42 to 221 s each on one H100.", "a search for paths on the learned potential PET-MAD-S 1.6, 2 runs (121 atoms): 1,193 to 2,246 s each on 4 vCPUs (AMD EPYC, Intel Xeon).", "r²SCAN relaxation of an element's crystal in our DFT code (1 atoms): 7 s on 8 vCPUs (AMD EPYC).", "PBEsol relaxation of an element's crystal in our DFT code (1 atoms): 7 s on 8 vCPUs (AMD EPYC).", "RPBE relaxation of an element's crystal in our DFT code (1 atoms): 7 s on 8 vCPUs (AMD EPYC).", "searches for lower electronic states, and single points in r²SCAN, PBEsol and RPBE, in our DFT code, 2 runs (120 atoms): 34 to 71 s each on one H200."]}